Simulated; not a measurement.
{"formula": "PdPtIn2", "space_group": "Fm-3m", "property": "optical response and colour of a metal", "method": {"name": "r²SCAN", "program": "dft", "known_error": "In our tests on 21 metals, its reflectance near 633 nm missed the measured one by 4 percentage points in the median, but by 19 to 28 in copper, TiN and AuAl₂, and in an earlier test by 38 in VN."}, "notes": ["The spectrum is that of independent particles, without local fields or spin–orbit coupling. The free electrons' damping isn't calculated, but taken as 0.1 eV. The transitions between bands are smeared by 0.1 eV, and their lifetimes, which would smooth peaks and dips, are left out.", "A reflectance is a flat surface's at normal incidence, and the colour is that of its mirror reflection in daylight. They and ε are means over polarisations. The film is free-standing and has that mean ε, and the sunlight is AM1.5G. The sphere is far smaller than the wavelength, and a value for a range is a mean over photon energy. The dip is the lowest clear local minimum from 390 to 750 nm, and its place is only rough.", "The lowest plasmon is taken as the first energy at which ε₁ rises through zero with an ε₂ under 2, or under 5 if that zero is sharp. The strongest peak of energy loss can lie far higher. Over 8 eV ε₁ often grazes zero, so the plasmon can be many eV wide, and another zero could have counted. Its energy hasn't been tested against measurement."], "structure": {"cell": {"a": 6.549}, "sites": [["Pd", "4a", 0, 0, 0], ["Pt", "4b", 0.5, 0.5, 0.5], ["In", "8c", 0.25, 0.25, 0.25]], "relaxed_in": "r²SCAN", "starting_structure": "a calculated one from the Alexandria database"}, "values": {"unscreened_plasma_energy_of_free_electrons_eV": 7.8, "lowest_plasmon_eV": 11.5, "interband_onset_eV": null, "reflectance_percent": {"450 nm": 43, "550 nm": 43, "633 nm": 42, "650 nm": 50}, "permittivity_at_633_nm": {"ε1": -2.0, "ε2": 5.8}, "dip_in_reflectance": {"wavelength_nm": 610, "reflectance_percent": 39}, "interband_ε2": {"0.5 eV": 33, "0.75 eV": 7.4, "1 eV": 3.8, "1.25 eV": 2.5, "1.5 eV": 1.7, "2 eV": 5.8, "3 eV": 10, "5 eV": 7.2}, "plasmonic_quality_−ε1/ε2_at_633_nm": 0.34, "colour_CIELAB": {"L*": 71, "a*": -1, "b*": -1, "C*": 1}, "sunlight_absorbed_by_an_opaque_piece_percent": 30, "daylight_through_a_10_nm_film_percent": 43, "absorption_of_a_small_sphere_in_water_um2_per_um3": {"400 to 700 nm": 27, "700 to 1350 nm": 3.5}, "mean_interband_ε2_from_800_to_2500_nm": 6.4}, "ground_state": {"method": "r²SCAN", "program": "dft", "energy_above_hull_meV_per_atom": 60, "magnetic_order": "none"}, "notes_on_the_results": {"notes": ["The mean ε₁ first rises through zero at 2.64 eV, but with an ε₂ of 10 that is too damped to count as a plasmon. The lowest zero that is sharp, or has little loss, is the plasmon at 11.50 eV.", "Up to 8 eV, the mean ε₂ of the transitions between bands has local peaks of 10 at 2.8 eV and 9.4 at 6.2 eV. It is already over 1 at 0.3 eV, the lowest energy that is looked at, so no onset is given. A clear window, in which it stays under 1 just above the plasmon, is looked for only where the plasmon lies under 5 eV.", "Between 0.5 and 5 eV, a small sphere of it in water absorbs with its most prominent peak at 1.87 eV, where its cross-section for each volume is 44 μm² per μm³ and ε is −4.2 + 4.5i. The sphere's plasmon needs ε₁ near −3.5 and a small ε₂."]}, "run_times": {"this_property": ["r²SCAN single point with independent-particle optics (4 atoms, 1,024 k-points, 64 bands, k·p interpolation between the k-points): 21 s on 4 vCPUs (AMD EPYC)."]}}